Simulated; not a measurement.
{"formula": "RaMn(SO4)2", "space_group": "C2/m", "property": "effective masses", "method": {"name": "r²SCAN+U without spin–orbit coupling or phonons, as the bare bands' conductivity masses, averaged over each edge's carriers at 300 K", "program": "The DFT code and BoltzTraP2 26.3.1"}, "notes": ["A carrier's mass is the harmonic mean over directions.", "The distance to the next band is the least at one k-point, among the states within 0.1 eV of the edge.", "The masses are averaged over magnetic domains.", "The moments are held in their order, which a real crystal may have lost at 300 K. Another order, even of nearly the same energy, can halve or double a heavy mass.", "These masses can depend strongly on the U, and with the same U two codes differed by a quarter in one of our tests. Real carriers in such a crystal may hop as small polarons, which are left out.", "The remaining notes are on the crystal's structure and ground state.", "Nearly all the compounds of Ra from which the hull is built are copies of like elements' compounds, so a missing competing phase is likelier than usual.", "In our tests on oxides of divalent Mn or Ni, the gap in r²SCAN with a U was mostly too narrow, by up to 1.8 eV.", "r²SCAN+U can choose the wrong magnetic order, or give one to a crystal that really has none."], "caution": "Some of these results are doubtful; see the notes after them.", "structure": {"cell": {"a": 8.483, "b": 5.331, "c": 8.077, "beta": 94.61}, "sites": [["Ra", "2a", 0, 0, 0], ["Mn", "2c", 0, 0, 0.5], ["S", "4i", 0.3719, 0, 0.7137], ["O", "4i", 0.2423, 0, 0.5843], ["O", "4i", 0.3166, 0, 0.8843], ["O", "8j", 0.0284, 0.2729, 0.3015]], "relaxed_in": "r²SCAN+U (U = 1.7 eV on Mn)", "starting_structure": "a guess, made by putting other elements into a structure that a learned potential had relaxed, and scaling its cell"}, "values": {"electron_mass_mₑ": 0.53, "electron_masses_by_direction_mₑ": {"at 6° from the normal to the bc plane": 0.51, "across that direction": 0.54}, "electron_density_of_states_mass_mₑ": 0.52, "effective_density_of_conduction_states_at_300_K_per_cm3": 9.4e+18, "distance_to_the_next_conduction_band_of_its_spin_eV": 0.63, "hole_mass_mₑ": 6.9, "hole_masses_by_direction_mₑ": {"at 2° from the normal to the bc plane": 3.5, "along b": 8.5, "at 2° from c": 36}, "hole_density_of_states_mass_mₑ": 7.9, "effective_density_of_valence_states_at_300_K_per_cm3": 5.6e+20, "distance_to_the_next_valence_band_of_its_spin_eV": 0.08}, "ground_state": {"method": "r²SCAN+U", "program": "dft", "energy_above_hull_meV_per_atom": 18, "magnetic_order": "antiferromagnetic"}, "notes_on_the_results": {"notes": ["The magnetic cell is twice as large as the crystal's primitive cell. That folds the bands, so the next band can be the same one, brought from another wavevector.", "The remaining notes are on the crystal's structure and ground state.", "The crystal's relaxation moved far from the starting structure."], "on_the_method": {"known_error": "We have no test on magnets or on bands as narrow as its holes', whose masses depend strongly on the functional and the U, and whose real carriers often hop as small polarons."}}, "run_times": {"this_property": ["r²SCAN+U single point with band energies, 5 runs (24 atoms, 120 k-points, spin-polarised): from 2.7 min (bands at 203 k-points) to 10 min (bands at 320 k-points) on 16 vCPUs (Intel Xeon), summing to 24 min.", "BoltzTraP2, band interpolation and Boltzmann transport (24 atoms, 6 bands, 541 irreducible k-points): 5 s on 4 vCPUs (AMD EPYC).", "Together these used 6.5 vCPU-hours."]}}